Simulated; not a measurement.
{"formula": "Sc6NiRu", "space_group": "I4/mmm", "property": "optical response and colour of a metal", "method": {"name": "r²SCAN", "program": "dft", "known_error": "In our tests on 21 metals, its reflectance near 633 nm missed the measured one by 4 percentage points in the median, but by 19 to 28 in copper, TiN and AuAl₂, and in an earlier test by 38 in VN."}, "notes": ["The spectrum is that of independent particles, without local fields or spin–orbit coupling. The free electrons' damping isn't calculated, but taken as 0.1 eV. The transitions between bands are smeared by 0.1 eV, and their lifetimes, which would smooth peaks and dips, are left out.", "A reflectance is a flat surface's at normal incidence, and the colour is that of its mirror reflection in daylight. They and ε are means over polarisations. The film is free-standing and has that mean ε, and the sunlight is AM1.5G. The sphere is far smaller than the wavelength, and a value for a range is a mean over photon energy. The dip is the lowest clear local minimum from 390 to 750 nm, and its place is only rough.", "These are the figures of the magnetic order that is given, and can change much with that order. The plasma energy and colour can be far off if the moments are false.", "The lowest plasmon is taken as the first energy at which ε₁ rises through zero with an ε₂ under 2, or under 5 if that zero is sharp. The strongest peak of energy loss can lie far higher. Over 8 eV ε₁ often grazes zero, so the plasmon can be many eV wide, and another zero could have counted. Its energy hasn't been tested against measurement.", "The remaining notes are on the crystal's structure and ground state.", "r²SCAN can give a metal moments that are too large, or that the real one lacks, and can choose the wrong order."], "values": {"unscreened_plasma_energy_of_free_electrons_eV": 2.41, "least_unscreened_plasma_energy_over_polarisations_eV": 2.09, "polarisation_of_plasmon_and_onset": "across c", "lowest_plasmon_eV": 13.22, "interband_onset_eV": null, "reflectance_percent": {"450 nm": 44, "550 nm": 42, "633 nm": 47, "650 nm": 47}, "permittivity_at_633_nm": {"ε1": 0.43, "ε2": 13}, "dip_in_reflectance": {"wavelength_nm": 520, "reflectance_percent": 41}, "interband_ε2": {"0.5 eV": 63, "0.75 eV": 41, "1 eV": 32, "1.25 eV": 23, "1.5 eV": 17, "2 eV": 13, "3 eV": 12, "5 eV": 6.5}, "colour_CIELAB": {"L*": 71, "a*": 4, "b*": -1, "C*": 4}, "sunlight_absorbed_by_an_opaque_piece_percent": 48, "daylight_through_a_10_nm_film_percent": 35, "width_of_hyperbolic_range_eV": 0.0, "absorption_of_a_small_sphere_in_water_um2_per_um3": {"400 to 700 nm": 18, "700 to 1350 nm": 7.2}, "mean_interband_ε2_from_800_to_2500_nm": 33}, "structure": {"cell": {"a": 4.579, "c": 15.759}, "sites": [["Sc", "4e", 0, 0, 0.2515], ["Sc", "8g", 0, 0.5, 0.0975], ["Ni", "2a", 0, 0, 0], ["Ru", "2b", 0, 0, 0.5]], "relaxed_in": "r²SCAN", "starting_structure": "a calculated one from the Alexandria database"}, "ground_state": {"method": "r²SCAN", "program": "dft", "energy_above_hull_meV_per_atom": 63, "magnetic_order": "ferromagnetic"}, "notes_on_the_results": {"notes": ["The free electrons' plasma energy is 2.41 eV (2.6 across c and 2.1 along c). The plasmon is given for light polarised across c, where the crystal conducts best. That polarisation's ε₁ first rises through zero at 1.53 eV, but with an ε₂ of 16 that is too damped to count as a plasmon. The lowest zero that is sharp, or has little loss, is the plasmon at 13.22 eV.", "For light polarised across c, the ε₂ of the transitions between bands is already over 1 at 0.3 eV, the lowest energy that is looked at, so no onset is given. A clear window, in which it stays under 1 just above the plasmon, is looked for only where the plasmon lies under 5 eV.", "At 633 nm, by axis, ε is 1.3 + 14i across c and −1.4 + 12i along c.", "The absorption of a small sphere of it in water has no strong, clear peak between 0.5 and 5 eV, but rises to 83 μm² per μm³ by 5 eV. The sphere's plasmon needs ε₁ near −3.5 and a small ε₂.", "From 1.54 eV to 2.05 eV, ε₁ is negative for one polarisation and positive for another, and that is the widest of several such stretches. But to count as hyperbolic it has to be larger in size than ε₂ in both, and no such range is 0.05 eV wide. Within that stretch it comes nearest at 1.88 eV, where ε is 1.4 + 15i across c and −2.2 + 12i along c."]}, "run_times": {"this_property": ["r²SCAN single point with independent-particle optics (8 atoms, 576 k-points, 141 bands, k·p interpolation between the k-points, spin-polarised): 2.6 min on 4 vCPUs (AMD EPYC)."]}}